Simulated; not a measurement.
{"formula": "W3B", "space_group": "Cmcm", "property": "plasma frequency and Fermi velocity", "method": {"name": "r²SCAN", "program": "The DFT code and BoltzTraP2 26.3.1", "known_error": "In our tests on 28 metals, its plasma frequencies missed the measured ones by 13% in the median and were mostly too high, most of all in the magnets Fe and FeSn, at 1.7 and 2.6 times the measured."}, "notes": ["BoltzTraP2 interpolated the bands from 6336 irreducible k-points. The sums over the Fermi surface are at 300 K, without spin–orbit coupling. The plasma frequency is Drude's, unscreened. All electrons are taken to have one mean free path λ, which isn't calculated. Correlations that make electrons heavier are left out."], "values": {"plasma_frequency_eV": 4.27, "rms_fermi_velocity_1e5_m_per_s": 4.38, "resistivity_times_mean_free_path_1e-16_ohm_m2": 12.6, "lowest_plasma_frequency_eV": 3.78, "highest_plasma_frequency_eV": 5.11, "resistivity_times_mean_free_path_along_best_axis_1e-16_ohm_m2": 9.06, "resistivity_times_mean_free_path_along_worst_axis_1e-16_ohm_m2": 16.1}, "structure": {"cell": {"a": 3.122, "b": 9.219, "c": 7.377}, "sites": [["W", "4c", 0, 0.0607, 0.25], ["W", "8f", 0, 0.356, 0.0573], ["B", "4c", 0, 0.7559, 0.25]], "relaxed_in": "r²SCAN", "starting_structure": "a calculated one from the Alexandria database"}, "ground_state": {"method": "r²SCAN", "program": "dft", "energy_above_hull_meV_per_atom": 77, "magnetic_order": "none"}, "notes_on_the_results": {"notes": ["The plasma frequency is 5.11 eV along c, 3.79 along b and 3.78 along a, with a root mean square of 4.27. On their own k-mesh, these sums have 0.48 states per eV and atom at the Fermi level.", "The resistivity times λ is 9.06 × 10⁻¹⁶ Ω m² along c, 15.1 along b and 16.1 along a, with a harmonic mean of 12.6."]}, "run_times": {"this_property": ["r²SCAN single point with band energies (8 atoms, 432 k-points, bands at 144 k-points): 20 s on 4 vCPUs (AMD EPYC).", "r²SCAN single point with band energies, 12 runs (8 atoms, 432 k-points): from 6 s (bands at 320 k-points) to 20 s (bands at 1,584 k-points) on 16 vCPUs, summing to 2.8 min.", "BoltzTraP2, band interpolation and Boltzmann transport, 4 runs (8 atoms): from 4 s (6 bands, 144 irreducible k-points) to 30 s (7 bands, 2,247 irreducible k-points) on 4 vCPUs (AMD EPYC), summing to 45 s.", "BoltzTraP2, band interpolation and Boltzmann transport (8 atoms, 7 bands, 6,336 irreducible k-points): 2.8 min on 32 vCPUs (AMD EPYC).", "Together these used 2.3 vCPU-hours."]}}